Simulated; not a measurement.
{"formula": "K2Mg(SO4)2·6H2O", "space_group": "P2_1/c", "property": "band gap under pressure", "method": {"name": "r²SCAN, from cells of slightly less and more volume with the shape and atoms relaxed, at 0 K", "program": "dft", "known_error": "In our tests of r²SCAN on nine mostly stiff crystals without moments, the gap's dE/d ln V was on average 1.0 eV from the measured one and its dE/dP 7 meV per GPa, though a soft crystal's error per GPa can be many times that."}, "notes": ["The remaining notes are on the crystal's structure and ground state.", "The gap in r²SCAN is typically 20 to 30% too narrow, by our tests."], "values": {"gap_slope_with_pressure_meV_per_GPa": 164, "gap_slope_with_log_volume_eV": -4.42, "least_direct_gap_slope_with_log_volume_eV": -4.4, "hydrostatic_bulk_modulus_GPa": 27.0}, "structure": {"cell": {"a": 6.131, "b": 12.131, "c": 9.009, "beta": 104.36}, "sites": [["K", "4e", 0.3408, 0.1582, 0.6329], ["Mg", "2a", 0, 0, 0], ["H", "4e", 0.0048, 0.6914, 0.6426], ["H", "4e", 0.0751, 0.6014, 0.7694], ["H", "4e", 0.0906, 0.1235, 0.2519], ["H", "4e", 0.3217, 0.0859, 0.2218], ["H", "4e", 0.3362, 0.6453, 0.5261], ["H", "4e", 0.342, 0.5605, 0.3959], ["S", "4e", 0.2791, 0.6337, 0.088], ["O", "4e", 0.0289, 0.1157, 0.8314], ["O", "4e", 0.0554, 0.6708, 0.1058], ["O", "4e", 0.1676, 0.1086, 0.1711], ["O", "4e", 0.2536, 0.5757, 0.9407], ["O", "4e", 0.296, 0.5694, 0.4918], ["O", "4e", 0.3841, 0.5573, 0.2146], ["O", "4e", 0.4305, 0.7303, 0.0951]], "relaxed_in": "r²SCAN", "starting_structure": "a measured one from the Crystallography Open Database"}, "ground_state": {"method": "r²SCAN", "program": "dft", "energy_above_hull_meV_per_atom": 0, "band_gap_eV": 5.93, "magnetic_order": "none"}, "notes_on_the_results": {"notes": ["With 2% less and more volume (steps of 0.02 in ln V), and the shape and atoms relaxed, the pressure changes by +0.57 and −0.51 GPa, which is a bulk modulus of 27.0 GPa. Each 1% of volume changes a by 0.37%, b by 0.34% and c by 0.28%, and the angles too.", "The r²SCAN gap changes by +88 meV when squeezed and by −89 meV when stretched, so dE/d ln V is −4.42 eV and dE/dP is 163.9 meV per GPa.", "The least direct gap changes by +89 meV when squeezed and by −87 meV when stretched, so its dE/d ln V is −4.40 eV and its dE/dP is 163.0 meV per GPa."]}, "run_times": {"this_property": ["r²SCAN relaxation in a fixed cell, 9 runs (62 atoms, 60 k-points): from 24 s (2 steps) to 73 s (7 steps) on 16 vCPUs, summing to 6.8 min.", "r²SCAN single point with band energies, 3 runs (62 atoms, 20 k-points): from 20 s (bands at 39 k-points) to 22 s (bands at 40 k-points) on 16 vCPUs, summing to 63 s.", "Together these used 2.1 vCPU-hours."]}}